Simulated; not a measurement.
{"formula": "Mg2ZnF6", "space_group": "P-3m1", "property": "phonon spectrum", "method": {"name": "harmonic phonons by finite displacements in r²SCAN", "program": "The DFT code for the forces and phonopy 4.13 for the interpolation, with our own scripts for the force constants and sums", "known_error": "In our tests of r²SCAN on insulators without moments, the highest optical frequency at Γ, without any longitudinal shift, was typically 1.3% from the measured one (91 crystals) and the entropy at 298 K 1.2% (62), with nine in ten within about 6 and 4%, but one soft polar mode was 30% too low."}, "notes": ["The force constants are from frozen waves at 4 distinct wavevectors, on a superlattice that is at least 8 Å across.", "The LO–TO splitting is from Born charges and ε∞ found by perturbation theory with r²SCAN.", "The optical frequencies at Γ are without the shift of the longitudinal modes.", "On a superlattice under 10 Å across the displacements may be off by 5% or more, since it has few of the long waves on which they rest.", "The sums over the modes are given whether or not the crystal survives to each temperature, and leave out anharmonicity and thermal expansion.", "An instability between the calculated wavevectors could be missed, as could a weak one to a uniform strain.", "The Debye temperature is that of a Debye spectrum with the same mean frequency, and can lie far from the usual one, which rests on the sound waves.", "The dispersion's lines are in the reciprocal axes of the conventional cell, and run from Γ up to the wave that doubles the primitive cell. A point with * is interpolated, which is least sure for the lowest branches, and can make a real mode imaginary. At ζ = 0 the longitudinal modes have their shift for that direction. On a superlattice under 10 Å across, a low mode with * can be off by half or more, as one was in our test of HfVGe.", "The remaining notes are on the crystal's structure and ground state.", "The gap of a halide in r²SCAN is typically 25 to 35% too narrow, by our tests."], "structure": {"cell": {"a": 8.958, "c": 4.358}, "sites": [["Mg", "6g", 0.3389, 0, 0], ["Zn", "1a", 0, 0, 0], ["Zn", "2d", "1/3", "2/3", 0.4975], ["F", "6i", 0.1155, 0.8845, 0.7831], ["F", "6i", 0.2225, 0.7775, 0.2415], ["F", "6i", 0.4454, 0.5546, 0.7607]], "relaxed_in": "r²SCAN", "starting_structure": "a calculated one from the Alexandria database"}, "values": {"has_imaginary_modes": false, "highest_frequency_cm-1": 593, "optical_frequencies_at_gamma_cm-1": [59, 127, 127, 131, 131, 134, 134, 135, 140, 140, 147, 156, 156, 170, 182, 195, 195, 204, 204, 228, 228, 229, 248, 248, 260, 260, 264, 264, 272, 272, 278, 279, 279, 289, 293, 301, 301, 307, 307, 312, 319, 319, 331, 331, 338, 338, 344, 346, 359, 359, 360, 360, 390, 390, 392, 392, 393, 394, 401, 409, 420, 424, 424, 426, 435, 435, 440, 440, 456, 456, 456, 466, 517, 517, 522, 522, 564, 585], "highest_longitudinal_frequency_at_gamma_cm-1": 593, "frequencies_at_zone_boundary_cm-1": {"M": [49, 62, 77, 79, 94, 122, 130, 131, 135, 138, 140, 147, 154, 155, 157, 158, 191, 194, 197, 203, 205, 207, 209, 209, 225, 225, 230, 252, 257, 262, 266, 269, 269, 282, 283, 287, 293, 301, 303, 304, 307, 312, 316, 323, 326, 329, 332, 337, 337, 338, 344, 357, 361, 362, 367, 373, 382, 389, 394, 401, 403, 411, 416, 420, 420, 424, 431, 440, 447, 448, 454, 455, 474, 475, 499, 509, 509, 513, 575, 584, 591], "L": [71, 94, 99, 102, 116, 123, 123, 137, 139, 145, 150, 151, 158, 159, 169, 178, 183, 184, 184, 186, 188, 199, 203, 212, 231, 233, 237, 247, 251, 253, 254, 260, 275, 277, 281, 285, 288, 294, 296, 296, 309, 310, 310, 316, 326, 326, 331, 334, 338, 339, 345, 357, 364, 366, 384, 384, 389, 390, 405, 415, 418, 420, 420, 431, 434, 436, 439, 441, 446, 452, 466, 467, 474, 474, 479, 493, 497, 502, 514, 523, 533], "A": [76, 86, 86, 110, 110, 122, 122, 128, 143, 144, 144, 152, 152, 155, 165, 173, 177, 179, 179, 190, 195, 195, 224, 224, 231, 231, 233, 233, 238, 261, 261, 274, 275, 275, 284, 291, 291, 291, 293, 302, 302, 304, 310, 312, 312, 344, 344, 346, 351, 352, 352, 360, 360, 376, 376, 386, 395, 395, 398, 398, 418, 418, 418, 419, 423, 428, 428, 445, 449, 449, 454, 461, 461, 466, 479, 498, 498, 499, 499, 544, 564]}, "dispersion_cm-1": {"(ζ, 0, 0)": {"ζ = 0": [0, 0, 0, 59, 127, 127, 131, 131, 134, 134, 135, 140, 140, 147, 156, 156, 170, 182, 195, 197, 204, 204, 228, 229, 247, 248, 248, 260, 263, 264, 264, 272, 275, 278, 279, 279, 289, 293, 301, 301, 307, 308, 312, 319, 319, 331, 331, 338, 338, 344, 346, 359, 359, 360, 366, 390, 392, 392, 393, 393, 401, 408, 409, 421, 424, 426, 426, 435, 435, 440, 456, 456, 456, 466, 517, 517, 518, 522, 564, 585, 593], "ζ = 1/4*": [32, 40, 58, 71, 110, 113, 125, 132, 134, 135, 138, 147, 151, 156, 159, 159, 176, 184, 196, 198, 205, 206, 225, 226, 233, 237, 241, 254, 255, 261, 266, 268, 268, 278, 283, 291, 294, 299, 301, 302, 307, 312, 316, 318, 322, 327, 329, 332, 339, 345, 349, 357, 360, 361, 365, 382, 384, 392, 394, 397, 406, 407, 413, 421, 421, 424, 433, 433, 441, 444, 455, 458, 465, 468, 509, 514, 514, 517, 569, 585, 592], "ζ = 1/2": [49, 62, 77, 79, 94, 122, 130, 131, 135, 138, 140, 147, 154, 155, 157, 158, 191, 194, 197, 203, 205, 207, 209, 209, 225, 225, 230, 252, 257, 262, 266, 269, 269, 282, 283, 287, 293, 301, 303, 304, 307, 312, 316, 323, 326, 329, 332, 337, 337, 338, 344, 357, 361, 362, 367, 373, 382, 389, 394, 401, 403, 411, 416, 420, 420, 424, 431, 440, 447, 448, 454, 455, 474, 475, 499, 509, 509, 513, 575, 584, 591]}, "(ζ, ζ, 0)": {"ζ = 0": [0, 0, 0, 59, 127, 127, 131, 131, 134, 134, 135, 140, 140, 147, 156, 156, 170, 182, 195, 197, 204, 204, 228, 229, 247, 248, 248, 260, 263, 264, 264, 272, 275, 278, 279, 279, 289, 293, 301, 301, 307, 308, 312, 319, 319, 331, 331, 338, 338, 344, 346, 359, 359, 360, 366, 390, 392, 392, 393, 393, 401, 408, 409, 421, 424, 426, 426, 435, 435, 440, 456, 456, 456, 466, 517, 517, 518, 522, 564, 585, 593], "ζ = 1/3*": [49, 77, 77, 89, 97, 97, 124, 136, 136, 139, 146, 151, 151, 155, 155, 175, 193, 193, 199, 200, 200, 207, 207, 210, 211, 227, 227, 247, 261, 261, 266, 276, 276, 283, 283, 290, 290, 292, 296, 308, 308, 314, 323, 324, 324, 325, 325, 333, 343, 345, 345, 355, 355, 360, 370, 370, 383, 386, 401, 401, 405, 405, 407, 424, 424, 425, 434, 444, 445, 445, 458, 458, 467, 490, 490, 508, 508, 510, 580, 580, 591], "ζ = 1/2": [49, 62, 77, 79, 94, 122, 130, 131, 135, 138, 140, 147, 154, 155, 157, 158, 191, 194, 197, 203, 205, 207, 209, 209, 225, 225, 230, 252, 257, 262, 266, 269, 269, 282, 283, 287, 293, 301, 303, 304, 307, 312, 316, 323, 326, 329, 332, 337, 337, 338, 344, 357, 361, 362, 367, 373, 382, 389, 394, 401, 403, 411, 416, 420, 420, 424, 431, 440, 447, 448, 454, 455, 474, 475, 499, 509, 509, 513, 575, 584, 591]}, "(0, 0, ζ)": {"ζ = 0": [0, 0, 0, 59, 127, 127, 131, 131, 134, 134, 135, 140, 140, 147, 156, 170, 182, 191, 195, 195, 204, 204, 228, 228, 232, 248, 248, 260, 260, 264, 264, 272, 272, 278, 279, 279, 290, 293, 301, 301, 307, 307, 313, 319, 319, 331, 331, 338, 338, 346, 348, 359, 359, 360, 360, 390, 390, 392, 392, 393, 396, 401, 421, 424, 424, 426, 435, 435, 440, 440, 456, 456, 456, 466, 517, 517, 522, 522, 537, 579, 585], "ζ = 1/4*": [55, 55, 65, 97, 114, 114, 127, 127, 131, 142, 142, 150, 151, 151, 168, 173, 174, 184, 184, 192, 201, 201, 220, 220, 237, 240, 240, 246, 246, 262, 262, 272, 272, 277, 279, 285, 293, 293, 297, 305, 311, 311, 318, 318, 322, 324, 324, 343, 348, 352, 352, 356, 356, 374, 374, 388, 388, 394, 396, 396, 400, 415, 415, 420, 423, 430, 432, 432, 445, 445, 455, 459, 462, 462, 500, 500, 516, 517, 517, 567, 568], "ζ = 1/2": [76, 86, 86, 110, 110, 122, 122, 128, 143, 144, 144, 152, 152, 155, 165, 173, 177, 179, 179, 190, 195, 195, 224, 224, 231, 231, 233, 233, 238, 261, 261, 274, 275, 275, 284, 291, 291, 291, 293, 302, 302, 304, 310, 312, 312, 344, 344, 346, 351, 352, 352, 360, 360, 376, 376, 386, 395, 395, 398, 398, 418, 418, 418, 419, 423, 428, 428, 445, 449, 449, 454, 461, 461, 466, 479, 498, 498, 499, 499, 544, 564]}}, "density_of_states": {"bin_width_cm-1": 40, "percent_of_modes": [0, 2, 5, 10, 8, 8, 9, 12, 11, 7, 11, 8, 5, 2, 2]}, "mean_frequency_cm-1": 305, "mean_frequency_by_element_cm-1": {"Mg": 349, "Zn": 182, "F": 311}, "debye_temperature_of_the_mean_frequency_K": 585, "widest_gap_cm-1": 0, "zero_point_energy_meV_per_atom": 56.7, "vibrational_free_energy_meV_per_atom": {"50 K": 57, "100 K": 55, "200 K": 46, "298 K": 29, "600 K": -62, "1000 K": -239}, "vibrational_entropy_J_per_K_mol_atoms": {"50 K": 1.0, "100 K": 4.4, "200 K": 13.0, "298 K": 20.5, "600 K": 36.2, "1000 K": 48.5}, "isochoric_heat_capacity_J_per_K_mol_atoms": {"50 K": 2.4, "100 K": 8.1, "200 K": 16.8, "298 K": 20.5, "600 K": 23.7, "1000 K": 24.5}, "isochoric_specific_heat_at_298_K_J_per_g_K": 0.81, "mean_on_site_force_constant_N_per_m": {"Mg": 205, "Zn": 166, "F": 122}, "rms_displacement_along_one_axis_at_298_K_Å": {"Mg": 0.086, "Zn": 0.091, "F": 0.095}, "rms_displacement_along_one_axis_at_0_K_Å": {"Mg": 0.052, "Zn": 0.043, "F": 0.059}, "rms_displacement_by_axis_at_298_K_Å": {"Mg": {"c": 0.103, "perpendicular to c": 0.077}, "Zn": {"c": 0.112, "perpendicular to c": 0.078}, "F": {"c": 0.101, "perpendicular to c": 0.091}}}, "ground_state": {"method": "r²SCAN", "program": "dft", "energy_above_hull_meV_per_atom": 72, "magnetic_order": "none"}, "notes_on_the_results": {"notes": ["The zone's boundary is listed only where a wave doubles the cell. The softest mode there has 75% of its kinetic energy on Zn and 24% on F, and moves the atoms mostly along c. Zn moves furthest.", "The spectrum has no gap wider than 6 cm⁻¹."]}, "run_times": {"this_property": ["r²SCAN single point (27 atoms, 72 k-points): 27 s on 4 vCPUs (Intel Xeon).", "r²SCAN single point, 78 runs: from 6 s (27 atoms, 72 k-points) to 60 s (54 atoms, 36 k-points) on 16 vCPUs, summing to 37 min.", "r²SCAN DFPT permittivity and Born charges with their ground state (27 atoms, 36 k-points, further k-points of its own for the field's response): 21 s on 16 vCPUs (Intel Xeon).", "phonopy, phonon spectrum and thermal properties from given force constants (27 atoms): 6 s on 4 vCPUs (AMD EPYC).", "phonopy, phonon density of states from given force constants (27 atoms): 4 s on 4 vCPUs (AMD EPYC).", "phonopy, phonon dispersion from given force constants (27 atoms): 2 s on 4 vCPUs (AMD EPYC).", "Together these used 9.9 vCPU-hours."]}}